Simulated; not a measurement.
{"formula": "Sm2Tc2O7", "space_group": "Fd-3m", "property": "Bader charges", "method": {"name": "r²SCAN, with Bader's analysis of the density", "program": "our DFT code", "known_error": "In our tests on ten compounds of lanthanides with 4f in the core, our DFT code's charge on the lanthanide was 0.03 to 0.08 e higher than VASP's, and no other element's differed by more."}, "notes": ["Sites are numbered by element in the order of the structure's list, and are given only where an element's atoms differ by 0.05 e or more.", "A Bader charge is not an oxidation state: in a salt it's usually smaller, and in an alloy it also counts how the atoms share the space.", "Our own script averages the atoms' charges, and gives any maximum of the density on a bond between two like atoms of a non-metal or metalloid to those atoms.", "The remaining notes are on the crystal's structure and ground state.", "Sm is calculated as trivalent, with its 4f electrons held in the core, so their moment and levels are left out. Its PAW file is pslibrary's, regenerated with an added f projector that was set by agreement with VASP.", "Sm's empty 4f level may really lie below the conduction band, and narrow the gap.", "r²SCAN can choose the wrong magnetic order, or give one to a crystal that really has none."], "caution": "The crystal's structure or ground state is in some doubt; see the notes after the results.", "values": {"mean_charges_e": {"Sm": 2.22, "Tc": 2.14, "O": -1.25}, "charges_of_unlike_sites_e": {"O1": -1.42, "O2": -1.22}, "mean_basin_volumes_Å3": {"Sm": 14.8, "Tc": 11.0, "O": 12.5}}, "structure": {"origin_choice": 2, "cell": {"a": 10.357}, "sites": [["Sm", "16c", 0, 0, 0], ["Tc", "16d", 0.5, 0.5, 0.5], ["O", "8a", 0.125, 0.125, 0.125], ["O", "48f", 0.4174, 0.125, 0.125]], "relaxed_in": "r²SCAN", "starting_structure": "a calculated one from the Materials Project"}, "ground_state": {"method": "r²SCAN", "program": "our DFT code", "energy_above_hull_meV_per_atom": 0, "magnetic_order_without_4f_moments": "antiferromagnetic"}, "notes_on_the_results": {"notes": ["The remaining notes are on the crystal's structure and ground state.", "In its magnetic order, a distortion shifts atoms by up to 0.02 Å, which is averaged out in the structure that is given.", "Without a U, the gap in r²SCAN of a compound with moments on an open d shell can be several times too narrow."]}, "run_times": {"this_property": ["Our DFT code, r²SCAN single point with Bader charges (44 atoms, 72 k-points, spin-polarised): 47 s on 16 vCPUs (AMD EPYC)."]}}